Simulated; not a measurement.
{"formula": "NaInGa2Br8", "space_group": "P-3", "property": "Bader charges", "method": {"name": "r²SCAN+rVV10, with Bader's analysis of the density", "program": "our DFT code", "known_error": "In our tests on over 100 crystals, our DFT code's and VASP's mean charges of an element differed by 0.01 e in the median, and by about 0.3 e at most, in perchlorates, where our DFT code's match a calculation with all the electrons."}, "notes": ["A Bader charge is not an oxidation state: in a salt it's usually smaller, and in an alloy it also counts how the atoms share the space.", "Our own script averages the atoms' charges, and gives any maximum of the density on a bond between two like atoms of a non-metal or metalloid to those atoms.", "The remaining notes are on the crystal's structure and ground state.", "The gap of a halide in r²SCAN+rVV10 is typically 25 to 35% too narrow, by our tests."], "values": {"mean_charges_e": {"Na": 0.87, "In": 0.81, "Ga": 1.41, "Br": -0.56}, "mean_basin_volumes_Å3": {"Na": 9.4, "In": 35.5, "Ga": 12.5, "Br": 38.0}}, "structure": {"cell": {"a": 6.656, "c": 9.758}, "sites": [["Na", "1a", 0, 0, 0], ["In", "1b", 0, 0, 0.5], ["Ga", "2d", "1/3", "2/3", 0.2598], ["Br", "2d", "1/3", "2/3", 0.4983], ["Br", "6g", -0.0051, 0.3361, 0.1867]], "relaxed_in": "r²SCAN+rVV10", "starting_structure": "a calculated one from the Alexandria database"}, "ground_state": {"method": "r²SCAN+rVV10", "program": "our DFT code", "energy_above_hull_meV_per_atom": 11, "magnetic_order": "none"}, "run_times": {"this_property": ["Our DFT code, r²SCAN+rVV10 single point with Bader charges (12 atoms, 150 k-points): 19 s on 16 vCPUs (Intel Xeon)."]}}